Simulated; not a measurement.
{"formula": "CaMg3SiN4", "space_group": "I4_1/a", "property": "surface energy and band edges", "of": {"face": "(1 1 0)", "termination": "Ca, with Ca at 0.24 Å and N at 0.49 Å beneath it as cut"}, "method": {"name": "r²SCAN on a slab, with HSE06 for the band edges that are marked so", "program": "dft", "known_error": "In our tests on ten faces, ionisation energies were on average 0.4 eV off in HSE06 and 0.8 in r²SCAN, and up to 1.1 and 1.7 too low (MgO), and seven faces' affinities 0.3 and 0.4 eV off on average, and up to 0.9 and 1.2; the surface energy is untested."}, "notes": ["The band edges are the crystal's own, and leave out the face's states in the gap.", "The cut parts a slightly buckled plane of atoms, and a face that ends in the whole plane can have very different values.", "The slab is bare and stoichiometric. A learned potential (PET-OMat) chose its cut and starting positions, from which r²SCAN relaxed it, with its middle held. A reconstruction may have been missed.", "The remaining notes are on the crystal's structure and ground state.", "The gap in r²SCAN is typically 20 to 30% too narrow, by our tests."], "caution": "Some of these results are doubtful; see the notes after them.", "values": {"surface_energy_J_per_m2": 1.63, "ionisation_energy_eV": 3.56, "electron_affinity_eV": 0.47, "ionisation_energy_hse06_eV": 3.95, "electron_affinity_hse06_eV": 0.24, "gap_at_face_eV": 0.97, "filled_surface_states_above_valence_top_eV": 0.63, "empty_surface_states_below_conduction_bottom_eV": 1.5, "tensile_surface_stress_averaged_over_directions_N_per_m": -0.6, "outer_atoms_move_out_from_slab_middle_A": {"Ca": 0.07}}, "structure": {"origin_choice": 2, "cell": {"a": 11.376, "c": 13.413}, "sites": [["Ca", "16f", 0.2255, 0.0148, 0.4037], ["Mg", "16f", 0.0067, 0.3841, 0.3221], ["Mg", "16f", 0.0155, 0.0886, 0.0605], ["Mg", "16f", 0.0294, 0.094, 0.5612], ["Si", "16f", 0.0399, 0.0693, 0.8032], ["N", "16f", 0.0398, 0.3992, 0.9137], ["N", "16f", 0.0539, 0.4289, 0.699], ["N", "16f", 0.0877, 0.4226, 0.1843], ["N", "16f", 0.0992, 0.42, 0.4537]], "relaxed_in": "r²SCAN", "starting_structure": "a measured one from the Crystallography Open Database", "slab": {"atoms": 216, "thickness_A": 24.1, "surface_cell": {"a": 10.47, "b": 10.47, "gamma": 100.4}}}, "ground_state": {"method": "r²SCAN", "program": "dft", "energy_above_hull_meV_per_atom": 0, "magnetic_order": "none"}, "notes_on_the_results": {"notes": ["The face's states suggest that broken Si–N bonds are left dangling, and a face that rebonds can have a far lower energy and other band edges.", "The cut breaks 9.3 Ca–N (2.53 to 2.91 Å), 7.4 Mg–N (1.97 to 2.57 Å) and 1.9 Si–N (1.75 Å) bonds per nm², besides 1.9 Ca–N (3.18 Å) contacts, for the two new faces together.", "Another cut of this face gives 1.68 J/m²."]}, "run_times": {"this_property": ["The learned potential PET-OMat, first guess at the structure, which DFT may not use (72 atoms): 13 s on 4 vCPUs (AMD EPYC).", "The learned potential PET-OMat, screening and relaxations of candidate slabs, 6 runs: from 16 s (at most 128 atoms) to 8.8 min (at most 200 atoms, 5 faces) on 16 vCPUs (AMD EPYC), summing to 19 min.", "r²SCAN relaxation in a fixed cell, 8 runs (cell with vacuum): from 55 s (144 atoms, 4 k-points, 5 steps) to 4.6 min (216 atoms, 9 k-points, 5 steps) on 16 vCPUs (AMD EPYC), summing to 15 min.", "r²SCAN single point, 16 runs: from 13 s (72 atoms, 16 k-points) to 3.0 min (216 atoms, 9 k-points, cell with vacuum) on 16 vCPUs (AMD EPYC), summing to 14 min.", "r²SCAN single point with band energies, 5 runs: from 8 s (72 atoms, 2×2×2 k-mesh, bands at 1 k-point) to 7.3 min (216 atoms, 9 k-points, bands at 10 k-points, cell with vacuum) on 16 vCPUs (AMD EPYC), summing to 22 min.", "HSE06 single point with band energies (72 atoms, 2×2×2 k-mesh, bands at 1 k-point): 29 s on 32 vCPUs (AMD EPYC).", "HSE06 single point, 4 runs (144 atoms, 4 k-points, cell with vacuum): 4.8 to 7.5 min each on 16 vCPUs (AMD EPYC), summing to 26 min.", "Together these used 26 vCPU-hours.", "These runs were for 4 cuts of its faces together."]}}